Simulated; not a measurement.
{"step": "CH3CH(CH3)NC(CH3)NC(CH2)CH3* → CH3CH(CH2)NC(CH3)NC(CH2)CH3* + H*", "face": "Cu(111)", "about": "Part of a network of reactions for the thermal atomic layer deposition of Cu on itself. The slab was cut from the crystal at rev-vdW-DF2's lattice (a = 3.608 Å), and is 6.2 Å thick, with its lowest 50% of atoms held. In rev-vdW-DF2's tests of this slab with Cl, CO and an adatom, a finer k-mesh than the energies' moved an energy of adsorption by up to 0.02 eV (1.4%), a wider cell (where the site was the same) by 0.03 eV (2.2%), and more held layers by 0.04 eV (3.0%), where the percentages are of those energies' mean size.", "method": "Plane-wave PAW DFT in our DFT code. rev-vdW-DF2 made the structures and vibrations, from starts that learned potentials proposed, and r²SCAN+rVV10, optB88-vdW and RPBE are single points on those structures. optB88-vdW is close kin to rev-vdW-DF2, so their agreement shows little, and RPBE has no dispersion, so it binds large fragments too weakly. A star marks what is adsorbed. Each fragment is alone in its cell on a clean face, where a film that grows is crowded and rough. Energies are electronic, with no zero-point energy unless they say so. The slab is Cu100, with its lowest 50 atoms held, in a cell of 1.41 nm² by 25 Å, with a dipole correction. Its k-mesh is 2×2 shifted for structures and 3×3 shifted for energies, which are extrapolated from a Gaussian smearing of 0.2 eV. Each energy had a search for lower electronic states. rev-vdW-DF2's also tested for a magnet, and the other methods have spin only where it found one. Wavenumbers are with the slab held still, so by the reduced mass the stretch of a bond to one of its atoms is too low, by up to about half where that atom is much the lighter. Reactants and products are each at their lowest found, and apart, from runs that aren't among those timed here. Atoms count as bonded within 1.22 times the sum of their covalent radii plus 0.1 Å, and hollows of different stacking aren't told apart.", "search": "The learned potential PET-MAD began 18 scans and 40 guesses with the bonds half made, and refined the lowest, which it also tried at 24 other places. Another learned potential climbed from 32 copies of the lowest tops. DFT tried 2 of the lowest paths, and a lower one may exist. Moves between sites and conformers are taken to be faster than the step. One calculator jumped between all these structures, which is the likely cause of any warning on its trajectory's energy.", "known_errors": ["Against 15 barriers of small molecules on Ru, Rh, Ir and NiAl, derived from measurements (three are those of functionals that match molecular beams, one of them RPBE), the mean absolute error was 0.41 eV (46% of the mean size) in rev-vdW-DF2, 0.50 (55%) in r²SCAN+rVV10, 0.35 (39%) in optB88-vdW and 0.16 (18%) in RPBE. On average rev-vdW-DF2 put the 7 from the gas 0.56 eV (77%) too low, the 5 splittings on the surface 0.29 eV (31%) too low and the 3 recombinations 0.28 eV (22%) too high. In rev-vdW-DF2, 29 differences between them of over 0.2 eV (0.87 on average) were 58% off, and 86% had the right sign. So rev-vdW-DF2 missed our pass mark (0.2 eV and 25%, with differences under 50% off and 85% right in sign). RPBE met it. Trends between faces are barely tested. No measured case had a halogen, a precursor or a large ligand, or was on Mo or a silicide.", "A random 162 steps were searched again on PET-MAD alone, about three times as hard and from another seed. In rev-vdW-DF2 its top was over 0.1 eV lower (about 14% of a typical barrier) in 24, and that much higher in 11. Only 10 of the lower ones were converged saddles that lead to the products, and those were at most 0.5 eV lower.", "As a test of the program alone, VASP made r²SCAN+rVV10 single points on the same structures for 1099 steps of smaller fragments without spin. Its barriers differed from our DFT code's by a mean 0.004 eV (0.6% of their mean size), and by at most 0.03."], "outcome": "The top is a saddle that was converged on DFT's forces, with a negative curvature along its mode. DFT relaxations from its two sides gave the structures before and after it. Those could stop at 0.05 eV/Å, so either may be a shelf and no true minimum.", "top_above_the_reactants_eV": {"rev-vdW-DF2": 1.34, "r²SCAN+rVV10": 1.24, "optB88-vdW": 1.43, "RPBE": 1.62, "range": "0.38 eV, 27% of their mean size (0.19 eV without RPBE)"}, "reaction_energy_eV": {"rev-vdW-DF2": 0.71, "r²SCAN+rVV10": 0.54, "optB88-vdW": 0.77, "RPBE": 0.96, "range": "0.42 eV, 56% of their mean size (0.23 eV without RPBE)", "signs": "agree"}, "rates": {"about": "By transition-state theory, at kT/h over the highest in free energy of the top and the two sides, with no tunnelling, diffusion or count of equivalent paths. Where two fragments meet, a constant is per site, and is to be multiplied by both coverages. The adsorbate's atoms vibrate harmonically on a rigid slab, with imaginary modes and those under 50 cm⁻¹ raised to that, which understates the entropy of what is loosely bound.", "°C": [200, 300, 400], "forward": {"rev-vdW-DF2_zero_point_change_to_the_top_eV": -0.2, "rev-vdW-DF2_prefactor_over_the_top_at_300_°C_per_s": "1.2e+12", "log10_rate_constant_per_s": {"rev-vdW-DF2": [-0.1, 2.1, 3.6], "r²SCAN+rVV10": [0.9, 2.9, 4.3], "optB88-vdW": [-1.1, 1.2, 2.9], "RPBE": [-3.1, -0.4, 1.5], "range": [4.0, 3.3, 2.8], "range_without_RPBE": [2.0, 1.7, 1.4]}}, "backward": {"rev-vdW-DF2_zero_point_change_to_the_top_eV": -0.03, "rev-vdW-DF2_prefactor_over_the_top_at_300_°C_per_s": "4.5e+12", "log10_rate_constant_per_s": {"rev-vdW-DF2": [6.3, 7.4, 8.2], "r²SCAN+rVV10": [5.4, 6.8, 7.7], "optB88-vdW": [5.8, 7.1, 7.9], "RPBE": [5.8, 7.1, 8.0], "range": [0.9, 0.6, 0.5], "range_without_RPBE": [0.9, 0.6, 0.5]}}}, "in_rev-vdW-DF2": {"apart": {"CH3CH(CH3)NC(CH3)NC(CH2)CH3*": "C to 1 Cu; N to 2 Cu; N to 1 Cu", "CH3CH(CH2)NC(CH3)NC(CH2)CH3*": "C to 1 Cu (×2); N to 2 Cu; N to 1 Cu", "H*": "H to 3 Cu"}, "along_the_path": {"before": {"eV_against_the_top_on_the_structures_mesh": -1.32, "parting_C18–H19_Å": 1.11, "bonded": "C to 1 Cu (×2); N to 2 Cu; N to 1 Cu"}, "top": {"eV_against_the_top_on_the_structures_mesh": 0.0, "parting_C18–H19_Å": 1.79, "bonded": "C to 1 Cu (×2); N to 2 Cu; N to 1 Cu; H to 2 Cu"}, "after": {"eV_against_the_top_on_the_structures_mesh": -0.33, "parting_C18–H19_Å": 2.67, "bonded": "C to 1 Cu (×3); N to 2 Cu; N to 1 Cu; H to 3 Cu"}}, "at_the_top": {"bonds_to_the_slab_Å": {"C1–Cu(s)": [2.26], "N9–Cu(s)": [2.13, 2.19], "N15–Cu(s)": [1.99], "C18–Cu(s)": [2.15], "H19–Cu(s)": [1.62, 1.84]}, "own_bonds_Å": {"C1–C4": 1.38, "C4–C5": 1.51, "C4–N9": 1.42, "N9–C10": 1.37, "C10–C11": 1.51, "C10–N15": 1.31, "N15–C16": 1.47, "C16–C18": 1.52, "C16–C22": 1.53}, "bader_charge_e": -0.68, "bader_charges_e": {"C1": -0.13, "C4": 0.31, "C5": 0.01, "N9": -1.13, "C10": 1.01, "C11": 0.02, "N15": -1.12, "C16": 0.36, "C18": -0.16, "C22": 0.01}, "work_function_eV": {"clean": 5.04, "with_it": 3.74}, "d_band_centre_of_the_bonded_atoms_when_clean_eV": -2.45, "largest_move_of_a_slab_atom_Å": 0.17, "wavenumbers_cm-1": "814i 61 69 92 111 119 143 156 163 167 192 204 210 243 262 309 345 400 417 458 485 505 531 557 580 645 722 757 785 821 833 883 924 937 966 979 996 1009 1014 1034 1078 1126 1152 1233 1261 1280 1317 1328 1339 1347 1353 1355 1396 1409 1417 1419 1427 1431 1451 1485 1520 2870 2886 2924 2952 2962 2973 2983 2995 3007 3013 3023 3033 3047 3110", "structure_Å": "C1 0.00 0.00 2.23; H2 0.20 1.00 2.62; H3 -1.05 -0.29 2.13; C4 0.98 -0.97 2.30; C5 2.31 -0.67 2.96; H6 3.09 -1.37 2.63; H7 2.64 0.35 2.72; H8 2.22 -0.73 4.06; N9 0.73 -2.27 1.80; C10 0.83 -3.36 2.62; C11 0.79 -3.15 4.11; H12 0.18 -3.91 4.61; H13 0.37 -2.16 4.35; H14 1.81 -3.20 4.55; N15 0.89 -4.54 2.07; C16 0.94 -5.75 2.90; H17 1.42 -5.49 3.87; C18 1.86 -6.80 2.29; H19 0.81 -7.45 1.00; H20 2.92 -6.49 2.33; H21 1.76 -7.78 2.77; C22 -0.46 -6.29 3.20; H23 -0.41 -7.16 3.87; H24 -0.97 -6.59 2.27; H25 -1.09 -5.52 3.68; Cu(s) 0.73 -0.03 0.10; Cu(s) -0.55 -2.39 0.10; Cu(s) 2.02 -2.35 0.03; Cu(s) 0.74 -4.64 0.08; Cu(s) 2.05 -6.84 0.14; Cu(s) -0.59 -6.85 -0.03"}}, "notes": ["Whatever has over nine atoms other than H is in a wider cell than the rest. Each energy is taken against its own cell's clean slab."], "run_times": ["a search for a fragment's poses with the learned potential PET-MAD (125 atoms): 1,484 s on 16 vCPUs (Intel Xeon).", "a search for a step's saddles with the learned potential PET-MAD (125 atoms): 1,922 s on 16 vCPUs (AMD EPYC).", "rev-vdW-DF2 search for a saddle and its ends in our DFT code, with the learned potential PET-MAD choosing the steps (125 atoms): 1,294 s on 16 vCPUs (AMD EPYC).", "rev-vdW-DF2 relaxation of a slab in our DFT code (100 atoms): 52 s on 16 vCPUs (AMD EPYC).", "rev-vdW-DF2 single point on a slab in our DFT code, with a search for lower electronic states, 3 runs (100 to 125 atoms): 39 to 836 s each on 16 vCPUs (AMD EPYC, Intel Xeon).", "r²SCAN+rVV10 single point on a slab in our DFT code, with a search for lower electronic states, 2 runs (100 to 125 atoms): 264 to 749 s each on 16 vCPUs (AMD EPYC, Intel Xeon).", "optB88-vdW single point on a slab in our DFT code, with a search for lower electronic states, 2 runs (100 to 125 atoms): 137 to 194 s each on 16 vCPUs (AMD EPYC, Intel Xeon).", "RPBE single point on a slab in our DFT code, with a search for lower electronic states, 2 runs (100 to 125 atoms): 81 to 118 s each on 16 vCPUs (AMD EPYC, Intel Xeon).", "searches for saddles and their ends with a learned potential, and not DFT (125 atoms): 28 s on one shared H100.", "rev-vdW-DF2 force constants of an adsorbate by finite differences in our DFT code, 5 runs (125 atoms): 967 to 3,673 s each on 16 vCPUs (AMD EPYC, Intel Xeon)."]}